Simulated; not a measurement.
{"formula": "BaBi2Ga2O7", "space_group": "C2", "property": "band gap", "method": {"name": "HSE06, without phonons or spin–orbit coupling, but for the values that name the coupling", "program": "dft"}, "notes": ["HSE06's band edges were sought on its k-mesh, at points where the ground state's bands lie at or near their edges, and where its own levels pointed to a narrower gap. So a place that symmetry doesn't fix is usually taken from those bands, and is only rough.", "The change that spin–orbit coupling makes to the gap is from HSE06 made self-consistent with it.", "Coordinates of k are in the reciprocal axes of the conventional cell."], "structure": {"cell": {"a": 9.858, "b": 5.453, "c": 8.574, "beta": 111.51}, "sites": [["Ba", "2a", 0, 0, 0], ["Bi", "4c", 0.2115, 0.9691, 0.6447], ["Ga", "4c", 0.0586, 0.5046, 0.719], ["O", "2b", 0, 0.6159, 0.5], ["O", "4c", 0.0827, 0.1714, 0.7436], ["O", "4c", 0.0816, 0.5966, 0.198], ["O", "4c", 0.2275, 0.6848, 0.8127]], "relaxed_in": "r²SCAN", "starting_structure": "a calculated one from the Alexandria database"}, "values": {"band_gap_eV": 4.15, "gap_type": "indirect", "valence_top_at": "zone-boundary point k = (1, 0, −0.5)", "conduction_bottom_at": "near k = (1, 0.27, −0.04)", "least_direct_gap_eV": 4.24, "least_direct_gap_at": "near k = (0.97, 0.26, −0.23)", "band_gap_with_spin_orbit_eV": 4.04, "least_direct_gap_with_spin_orbit_eV": 4.12}, "ground_state": {"method": "r²SCAN", "program": "dft", "energy_above_hull_meV_per_atom": 41, "band_gap_eV": 3.43, "band_gap_with_spin_orbit_eV": 3.31, "magnetic_order": "none"}, "notes_on_the_results": {"on_the_method": {"known_error": "In our tests on crystals other than halides to which it gave 4 to 6 eV, HSE06 missed 14 measured band gaps by 0.4 eV on average, nearly always too narrow, and 28 edges of absorption by as much, either way."}}, "run_times": {"this_property": ["HSE06 single point with band energies, 2 runs (12 atoms): 20 s (18 k-points, bands at 5 k-points) and 42 s (30 k-points, bands at 7 k-points) on 16 vCPUs (AMD EPYC).", "HSE06+SOC single point with band energies (12 atoms, 18 k-points, bands at 5 k-points): 3.4 min on 16 vCPUs (AMD EPYC).", "Together these used 71 vCPU-minutes."]}}